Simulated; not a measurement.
{"material": "amorphous Al₀.₈La₀.₂O₁.₅ on GaN", "family": "amorphous insulators on GaN and silicon carbide", "design": {"channel": "GaN", "host": "Al", "guest": "La", "share": 0.2, "nitrogen": 0}, "what": "one periodic stack of amorphous Al₀.₈La₀.₂O₁.₅ and GaN(0001), with two interfaces", "formula": "Al40Ga120La10H18N120O84", "method": "Quenched from the melt with the learned potential PET-MAD, and partly relaxed in r²SCAN with the channel's inner planes held. The barriers use this stack's line-up, HSE06 edges for the channel, and dielectric-dependent PBE0 edges for the vibrating glass. The channel is two mirrored halves, whose backs are capped with hydrogen and face each other across a gap.", "check_against_measurements": {"summary": "Barriers for holes were compared with 18 photoemission values from three groups, mostly of simple oxides on GaN. A change of insulator within one group's values was 0.63 eV off, against 1.03 eV for predicting no change, but among the metal oxides alone it was hardly better than predicting no change. Barriers for electrons failed the same check (1.6 eV off, no better than no change), and oxynitrides, the interface's own dipole and the other properties are unchecked.", "properties": {"barrier for holes": {"bar": "missed, with an error in a change of 0.63 eV, where 0.5 was allowed and predicting no change gives 1.03", "least_change_taken_as_resolved": "0.65 eV"}}, "failed": {"barrier for electrons": "an error in a change of 1.63 eV, against a bar of 0.50 and 1.60 for predicting no change"}}, "known_limit": "Against 12 measured cases on GaN and SiC, ten of this method's conduction edges were within about 0.8 eV, as often high as low. MgO's was about 3 eV too low, and that of an oxide of Al and Ti 1.5 eV too high. So a change in the barrier for electrons between insulators was no better than predicting none.", "caveats": ["By our own rule, a cell is partly crystallised if its cations' strongest Bragg peak is over half a perfect crystal's. Glassy ones have 0.15 to 0.4 of it, and some lie between.", "The hybrid's gaps of these glasses can miss those of real films by about 2 eV either way. Silica's is 9.9 eV against a measured 8.9 (Afanas'ev and Stesmans, 2000), and MgO's barriers on GaN are 2.3 eV for holes and 0.1 for electrons, against a measured 1.2 and 2.8 (Supardan and colleagues, 2019)."], "against_photoemission": "This very pair wasn't compared. In the check's Al₂O₃ on GaN, the insulator's conduction edge over the channel's valence edge is 0.13 eV above the median of 3 series of measurements (whose values span 0.8 eV), and the barrier for holes is within 0.1 eV of the median of 2 series of measurements (whose values span 0.8 eV). This design may miss by another amount.", "quench_ps": 13.8, "partly_crystallised": false, "strongest_bragg_peak_of_the_cations": 0.16, "barriers_ev": {"electrons": 2.2, "holes": 1.37}, "r2scan_gap_at_one_k_point_ev": 2.429, "largest_force_left_ev_angstrom": 0.034, "structure_from_learned_potential": {"lattice_angstrom": [[9.567, 5.524, 0.0], [-9.567, 5.524, 0.0], [0.0, 0.0, 46.818]], "sites_fractional": [["Ga", 0.0026, 0.5003, 0.5981], ["Ga", 0.1638, 0.8311, 0.6034], ["Ga", 0.9958, 0.9991, 0.6015], ["Ga", 0.162, 0.327, 0.6004], ["Ga", 0.3318, 0.6679, 0.5963], ["Ga", 0.3302, 0.1624, 0.6005], ["Ga", 0.4862, 0.4879, 0.5985], ["Ga", 0.6654, 0.8302, 0.5989], ["Ga", 0.5016, 0.999, 0.5982], ["Ga", 0.6642, 0.3328, 0.5966], ["Ga", 0.8321, 0.6672, 0.597], ["Ga", 0.8316, 0.1667, 0.597], ["N", 0.1664, 0.6709, 0.5848], ["N", 0.3315, 0.9955, 0.5877], ["N", 0.1632, 0.1627, 0.5864], ["N", 0.3243, 0.4954, 0.5854], ["N", 0.5029, 0.8346, 0.5847], ["N", 0.4942, 0.3266, 0.5845], ["N", 0.6583, 0.6594, 0.5863], ["N", 0.8302, 0.9977, 0.5855], ["N", 0.6648, 0.1649, 0.5844], ["N", 0.8333, 0.4993, 0.5848], ["N", 0.0014, 0.837, 0.5863], ["N", 0.0003, 0.3321, 0.5854], ["Ga", 0.1664, 0.6683, 0.5437], ["Ga", 0.3322, 0.9988, 0.5447], ["Ga", 0.166, 0.166, 0.5445], ["Ga", 0.3317, 0.4987, 0.5436], ["Ga", 0.501, 0.834, 0.5432], ["Ga", 0.4987, 0.3319, 0.5433], ["Ga", 0.6652, 0.6656, 0.5439], ["Ga", 0.8335, 0.9993, 0.5438], ["Ga", 0.6663, 0.1662, 0.543], ["Ga", 0.8338, 0.5, 0.5433], ["Ga", 0.0017, 0.8351, 0.5444], ["Ga", 0.0011, 0.3338, 0.5436], ["N", 0.0, 0.5, 0.5301], ["N", 0.1667, 0.8333, 0.5301], ["N", 0.0, 0.0, 0.5301], ["N", 0.1667, 0.3333, 0.5301], ["N", 0.3333, 0.6667, 0.5301], ["N", 0.3333, 0.1667, 0.5301], ["N", 0.5, 0.5, 0.5301], ["N", 0.6667, 0.8333, 0.5301], ["N", 0.5, 0.0, 0.5301], ["N", 0.6667, 0.3333, 0.5301], ["N", 0.8333, 0.6667, 0.5301], ["N", 0.8333, 0.1667, 0.5301], ["Ga", 0.0, 0.5, 0.4883], ["Ga", 0.1667, 0.8333, 0.4883], ["Ga", 0.0, 0.0, 0.4883], ["Ga", 0.1667, 0.3333, 0.4883], ["Ga", 0.3333, 0.6667, 0.4883], ["Ga", 0.3333, 0.1667, 0.4883], ["Ga", 0.5, 0.5, 0.4883], ["Ga", 0.6667, 0.8333, 0.4883], ["Ga", 0.5, 0.0, 0.4883], ["Ga", 0.6667, 0.3333, 0.4883], ["Ga", 0.8333, 0.6667, 0.4883], ["Ga", 0.8333, 0.1667, 0.4883], ["N", 0.1667, 0.6667, 0.4747], ["N", 0.3333, 1.0, 0.4747], ["N", 0.1667, 0.1667, 0.4747], ["N", 0.3333, 0.5, 0.4747], ["N", 0.5, 0.8333, 0.4747], ["N", 0.5, 0.3333, 0.4747], ["N", 0.6667, 0.6667, 0.4747], ["N", 0.8333, 1.0, 0.4747], ["N", 0.6667, 0.1667, 0.4747], ["N", 0.8333, 0.5, 0.4747], ["N", 0.0, 0.8333, 0.4747], ["N", 1.0, 0.3333, 0.4747], ["Ga", 0.1667, 0.6667, 0.4329], ["Ga", 0.3333, 1.0, 0.4329], ["Ga", 0.1667, 0.1667, 0.4329], ["Ga", 0.3333, 0.5, 0.4329], ["Ga", 0.5, 0.8333, 0.4329], ["Ga", 0.5, 0.3333, 0.4329], ["Ga", 0.6667, 0.6667, 0.4329], ["Ga", 0.8333, 1.0, 0.4329], ["Ga", 0.6667, 0.1667, 0.4329], ["Ga", 0.8333, 0.5, 0.4329], ["Ga", 0.0, 0.8333, 0.4329], ["Ga", 1.0, 0.3333, 0.4329], ["N", 0.0, 0.5, 0.4192], ["N", 0.1667, 0.8333, 0.4192], ["N", 0.0, 0.0, 0.4192], ["N", 0.1667, 0.3333, 0.4192], ["N", 0.3333, 0.6667, 0.4192], ["N", 0.3333, 0.1667, 0.4192], ["N", 0.5, 0.5, 0.4192], ["N", 0.6667, 0.8333, 0.4192], ["N", 0.5, 0.0, 0.4192], ["N", 0.6667, 0.3333, 0.4192], ["N", 0.8333, 0.6667, 0.4192], ["N", 0.8333, 0.1667, 0.4192], ["Ga", 0.0, 0.5, 0.3774], ["Ga", 0.1667, 0.8333, 0.3774], ["Ga", 0.0, 0.0, 0.3774], ["Ga", 0.1667, 0.3333, 0.3774], ["Ga", 0.3333, 0.6667, 0.3774], ["Ga", 0.3333, 0.1667, 0.3774], ["Ga", 0.5, 0.5, 0.3774], ["Ga", 0.6667, 0.8333, 0.3774], ["Ga", 0.5, 0.0, 0.3774], ["Ga", 0.6667, 0.3333, 0.3774], ["Ga", 0.8333, 0.6667, 0.3774], ["Ga", 0.8333, 0.1667, 0.3774], ["N", 0.1667, 0.6667, 0.3637], ["N", 0.3333, 1.0, 0.3637], ["N", 0.1667, 0.1667, 0.3637], ["N", 0.3333, 0.5, 0.3637], ["N", 0.5, 0.8333, 0.3637], ["N", 0.5, 0.3333, 0.3637], ["N", 0.6667, 0.6667, 0.3637], ["N", 0.8333, 1.0, 0.3637], ["N", 0.6667, 0.1667, 0.3637], ["N", 0.8333, 0.5, 0.3637], ["N", 0.0, 0.8333, 0.3637], ["N", 1.0, 0.3333, 0.3637], ["H", 0.3333, 1.0, 0.3419], ["H", 0.1667, 0.1667, 0.3419], ["H", 0.3333, 0.5, 0.3419], ["H", 0.5, 0.8333, 0.3419], ["H", 0.6667, 0.6667, 0.3419], ["H", 0.6667, 0.1667, 0.3419], ["H", 0.8333, 0.5, 0.3419], ["H", 0.0, 0.8333, 0.3419], ["H", 1.0, 0.3333, 0.3419], ["Ga", 0.0001, 0.4943, 0.9993], ["Ga", 0.1709, 0.8393, 0.9994], ["Ga", 0.0002, 0.9963, 0.9978], ["Ga", 0.1663, 0.3299, 0.0033], ["Ga", 0.3385, 0.6688, 0.0039], ["Ga", 0.3333, 0.1646, 0.0019], ["Ga", 0.4993, 0.499, 0.0015], ["Ga", 0.6758, 0.8323, 0.0006], ["Ga", 0.5073, 0.9993, 0.9988], ["Ga", 0.6642, 0.3318, 0.9999], ["Ga", 0.8353, 0.6649, 0.9988], ["Ga", 0.8391, 0.1679, 0.0003], ["N", 0.1668, 0.6676, 0.0123], ["N", 0.3409, 0.0004, 0.0135], ["N", 0.164, 0.161, 0.0139], ["N", 0.3335, 0.4982, 0.0154], ["N", 0.5082, 0.8353, 0.0146], ["N", 0.499, 0.3326, 0.0145], ["N", 0.6677, 0.6627, 0.0138], ["N", 0.8386, 0.0006, 0.0133], ["N", 0.6704, 0.1676, 0.013], ["N", 0.8342, 0.4973, 0.0126], ["N", 0.0019, 0.8329, 0.0136], ["N", 0.002, 0.3336, 0.0153], ["Ga", 0.1656, 0.6668, 0.0551], ["Ga", 0.3347, 0.9996, 0.0553], ["Ga", 0.1654, 0.1647, 0.0557], ["Ga", 0.3337, 0.4996, 0.0566], ["Ga", 0.5021, 0.8349, 0.0559], ["Ga", 0.5002, 0.3333, 0.0559], ["Ga", 0.6672, 0.6663, 0.0555], ["Ga", 0.8348, 0.0004, 0.0552], ["Ga", 0.6671, 0.1667, 0.055], ["Ga", 0.8334, 0.4999, 0.0548], ["Ga", 0.0002, 0.8336, 0.055], ["Ga", 0.9997, 0.3336, 0.0562], ["N", 0.0, 0.5, 0.0691], ["N", 0.1667, 0.8333, 0.0691], ["N", 0.0, 0.0, 0.0691], ["N", 0.1667, 0.3333, 0.0691], ["N", 0.3333, 0.6667, 0.0691], ["N", 0.3333, 0.1667, 0.0691], ["N", 0.5, 0.5, 0.0691], ["N", 0.6667, 0.8333, 0.0691], ["N", 0.5, 0.0, 0.0691], ["N", 0.6667, 0.3333, 0.0691], ["N", 0.8333, 0.6667, 0.0691], ["N", 0.8333, 0.1667, 0.0691], ["Ga", 0.0, 0.5, 0.1109], ["Ga", 0.1667, 0.8333, 0.1109], ["Ga", 0.0, 0.0, 0.1109], ["Ga", 0.1667, 0.3333, 0.1109], ["Ga", 0.3333, 0.6667, 0.1109], ["Ga", 0.3333, 0.1667, 0.1109], ["Ga", 0.5, 0.5, 0.1109], ["Ga", 0.6667, 0.8333, 0.1109], ["Ga", 0.5, 0.0, 0.1109], ["Ga", 0.6667, 0.3333, 0.1109], ["Ga", 0.8333, 0.6667, 0.1109], ["Ga", 0.8333, 0.1667, 0.1109], ["N", 0.1667, 0.6667, 0.1246], ["N", 0.3333, 1.0, 0.1246], ["N", 0.1667, 0.1667, 0.1246], ["N", 0.3333, 0.5, 0.1246], ["N", 0.5, 0.8333, 0.1246], ["N", 0.5, 0.3333, 0.1246], ["N", 0.6667, 0.6667, 0.1246], ["N", 0.8333, 1.0, 0.1246], ["N", 0.6667, 0.1667, 0.1246], ["N", 0.8333, 0.5, 0.1246], ["N", 0.0, 0.8333, 0.1246], ["N", 1.0, 0.3333, 0.1246], ["Ga", 0.1667, 0.6667, 0.1664], ["Ga", 0.3333, 1.0, 0.1664], ["Ga", 0.1667, 0.1667, 0.1664], ["Ga", 0.3333, 0.5, 0.1664], ["Ga", 0.5, 0.8333, 0.1664], ["Ga", 0.5, 0.3333, 0.1664], ["Ga", 0.6667, 0.6667, 0.1664], ["Ga", 0.8333, 1.0, 0.1664], ["Ga", 0.6667, 0.1667, 0.1664], ["Ga", 0.8333, 0.5, 0.1664], ["Ga", 0.0, 0.8333, 0.1664], ["Ga", 1.0, 0.3333, 0.1664], ["N", 0.0, 0.5, 0.1801], ["N", 0.1667, 0.8333, 0.1801], ["N", 0.0, 0.0, 0.1801], ["N", 0.1667, 0.3333, 0.1801], ["N", 0.3333, 0.6667, 0.1801], ["N", 0.3333, 0.1667, 0.1801], ["N", 0.5, 0.5, 0.1801], ["N", 0.6667, 0.8333, 0.1801], ["N", 0.5, 0.0, 0.1801], ["N", 0.6667, 0.3333, 0.1801], ["N", 0.8333, 0.6667, 0.1801], ["N", 0.8333, 0.1667, 0.1801], ["Ga", 0.0, 0.5, 0.2219], ["Ga", 0.1667, 0.8333, 0.2219], ["Ga", 0.0, 0.0, 0.2219], ["Ga", 0.1667, 0.3333, 0.2219], ["Ga", 0.3333, 0.6667, 0.2219], ["Ga", 0.3333, 0.1667, 0.2219], ["Ga", 0.5, 0.5, 0.2219], ["Ga", 0.6667, 0.8333, 0.2219], ["Ga", 0.5, 0.0, 0.2219], ["Ga", 0.6667, 0.3333, 0.2219], ["Ga", 0.8333, 0.6667, 0.2219], ["Ga", 0.8333, 0.1667, 0.2219], ["N", 0.1667, 0.6667, 0.2356], ["N", 0.3333, 1.0, 0.2356], ["N", 0.1667, 0.1667, 0.2356], ["N", 0.3333, 0.5, 0.2356], ["N", 0.5, 0.8333, 0.2356], ["N", 0.5, 0.3333, 0.2356], ["N", 0.6667, 0.6667, 0.2356], ["N", 0.8333, 1.0, 0.2356], ["N", 0.6667, 0.1667, 0.2356], ["N", 0.8333, 0.5, 0.2356], ["N", 0.0, 0.8333, 0.2356], ["N", 1.0, 0.3333, 0.2356], ["H", 0.3333, 1.0, 0.2574], ["H", 0.1667, 0.1667, 0.2574], ["H", 0.3333, 0.5, 0.2574], ["H", 0.5, 0.8333, 0.2574], ["H", 0.6667, 0.6667, 0.2574], ["H", 0.6667, 0.1667, 0.2574], ["H", 0.8333, 0.5, 0.2574], ["H", 0.0, 0.8333, 0.2574], ["H", 1.0, 0.3333, 0.2574], ["O", 0.8768, 0.2003, 0.7341], ["O", 0.4052, 0.0163, 0.6947], ["O", 0.4111, 0.9397, 0.8276], ["O", 0.212, 0.0395, 0.8492], ["Al", 0.0335, 0.9223, 0.8367], ["Al", 0.3338, 0.6488, 0.8968], ["Al", 0.8496, 0.8192, 0.9399], ["O", 0.7873, 0.4122, 0.7705], ["La", 0.2191, 0.5527, 0.6707], ["Al", 0.9636, 0.1774, 0.6573], ["Al", 0.2918, 0.9936, 0.8207], ["O", 0.1417, 0.2958, 0.6415], ["Al", 0.3038, 0.3008, 0.6591], ["Al", 0.7418, 0.4066, 0.8058], ["Al", 0.9164, 0.5475, 0.7506], ["O", 0.01, 0.7696, 0.8583], ["O", 0.2398, 0.5098, 0.9202], ["Al", 0.7085, 0.8436, 0.832], ["O", 0.2525, 0.7471, 0.8902], ["O", 0.0699, 0.6325, 0.7728], ["Al", 0.276, 0.1583, 0.8791], ["O", 0.8801, 0.54, 0.6776], ["O", 0.6566, 0.8266, 0.6401], ["Al", 0.2255, 0.6494, 0.7545], ["Al", 0.1172, 0.6936, 0.8656], ["Al", 0.4531, 0.8958, 0.7147], ["La", 0.3854, 0.7116, 0.8227], ["O", 0.3711, 0.1521, 0.8002], ["O", 0.9623, 0.2824, 0.91], ["O", 0.5397, 0.9799, 0.9604], ["La", 0.4158, 0.4983, 0.7309], ["O", 0.0027, 0.4746, 0.9596], ["O", 0.1579, 0.6721, 0.8307], ["Al", 0.7503, 0.6654, 0.7218], ["O", 0.7054, 0.317, 0.8794], ["O", 0.4435, 0.7841, 0.6866], ["La", 0.7143, 0.1987, 0.9301], ["O", 0.3299, 0.3827, 0.8243], ["O", 0.1858, 0.8737, 0.9603], ["O", 0.6301, 0.9791, 0.7271], ["Al", 0.3016, 0.0748, 0.6738], ["Al", 0.028, 0.337, 0.9446], ["O", 0.2041, 0.0679, 0.7479], ["O", 0.2961, 0.5781, 0.7791], ["Al", 0.0184, 0.2636, 0.8761], ["Al", 0.8067, 0.0367, 0.718], ["O", 0.8616, 0.6794, 0.796], ["Al", 0.3261, 0.5015, 0.9503], ["O", 0.193, 0.5318, 0.7251], ["O", 0.8747, 0.1948, 0.9619], ["O", 0.4835, 0.335, 0.9117], ["O", 0.9517, 0.0086, 0.64], ["O", 0.7283, 0.9868, 0.8109], ["Al", 0.5057, 0.8349, 0.652], ["O", 0.6062, 0.6978, 0.8117], ["O", 0.0312, 0.531, 0.6364], ["O", 0.3713, 0.5826, 0.8662], ["O", 0.1388, 0.8131, 0.6432], ["O", 0.6181, 0.4966, 0.7121], ["Al", 0.9815, 0.6522, 0.6498], ["Al", 0.3731, 0.1828, 0.762], ["Al", 0.6429, 0.8657, 0.8939], ["O", 0.6908, 0.8297, 0.9604], ["La", 0.6418, 0.4993, 0.6642], ["O", 0.6573, 0.0281, 0.9001], ["O", 0.3271, 0.4321, 0.6847], ["O", 0.6201, 0.3132, 0.9613], ["O", 0.6909, 0.2417, 0.6872], ["O", 0.1883, 0.257, 0.8787], ["O", 0.1726, 0.1122, 0.6875], ["O", 0.8787, 0.1374, 0.8556], ["O", 0.9365, 0.9943, 0.7301], ["Al", 0.4419, 0.3156, 0.8199], ["O", 0.3214, 0.1698, 0.962], ["O", 0.9084, 0.6876, 0.735], ["Al", 0.4739, 0.3203, 0.948], ["O", 0.4411, 0.2566, 0.6828], ["O", 0.5132, 0.1857, 0.7429], ["O", 0.3626, 0.698, 0.6346], ["O", 0.1022, 0.3901, 0.8489], ["O", 0.1196, 0.8689, 0.8074], ["Al", 0.1804, 0.019, 0.9439], ["La", 0.6294, 0.0882, 0.8516], ["Al", 0.8662, 0.3884, 0.6912], ["O", 0.4932, 0.7589, 0.9149], ["Al", 0.8571, 0.753, 0.8813], ["O", 0.1741, 0.3524, 0.9638], ["O", 0.2951, 0.143, 0.6394], ["O", 0.9584, 0.7882, 0.9133], ["Al", 0.1179, 0.1182, 0.7222], ["O", 0.8808, 0.5037, 0.8293], ["O", 0.6534, 0.3119, 0.6354], ["Al", 0.8404, 0.4817, 0.8661], ["O", 0.8308, 0.1906, 0.637], ["O", 0.7629, 0.8174, 0.9053], ["O", 0.9364, 0.4455, 0.7249], ["La", 0.0631, 0.6742, 0.9311], ["O", 0.3822, 0.6703, 0.9654], ["O", 0.8339, 0.039, 0.681], ["Al", 0.9031, 0.1136, 0.8193], ["O", 0.4491, 0.2785, 0.8578], ["Al", 0.6782, 0.6206, 0.7906], ["Al", 0.0368, 0.3517, 0.7231], ["La", 0.1702, 0.3343, 0.7875], ["O", 0.8422, 0.6736, 0.6361], ["O", 0.2306, 0.0558, 0.909], ["O", 0.147, 0.2828, 0.7336], ["La", 0.7116, 0.1578, 0.7694], ["O", 0.8452, 0.6795, 0.9605], ["O", 0.0125, 0.0415, 0.8116], ["O", 0.0059, 0.9803, 0.9571], ["O", 0.9914, 0.3274, 0.6839], ["O", 0.6624, 0.2304, 0.8138], ["Al", 0.2639, 0.409, 0.8563], ["O", 0.9382, 0.2402, 0.7935], ["O", 0.7631, 0.7551, 0.6891], ["La", 0.9847, 0.8838, 0.7674], ["O", 0.5403, 0.0056, 0.6395], ["O", 0.4406, 0.4335, 0.6358], ["O", 0.3422, 0.8146, 0.743], ["Al", 0.5303, 0.8219, 0.9502], ["O", 0.9893, 0.5522, 0.8862], ["O", 0.4606, 0.4663, 0.9614], ["O", 0.7335, 0.5606, 0.8757], ["O", 0.854, 0.8558, 0.8501], ["O", 0.5949, 0.8451, 0.8579], ["O", 0.6703, 0.6736, 0.7549], ["Al", 0.5873, 0.3851, 0.8822], ["Al", 0.8102, 0.8841, 0.6627], ["Al", 0.5264, 0.1965, 0.7058], ["O", 0.606, 0.4483, 0.8071], ["Al", 0.673, 0.1785, 0.6502], ["Al", 0.0187, 0.6671, 0.8095], ["O", 0.3826, 0.3452, 0.7656]]}, "structure_after_r2scan": {"lattice_angstrom": [[9.567, 5.524, 0.0], [-9.567, 5.524, 0.0], [0.0, 0.0, 46.818]], "sites_fractional": [["Ga", 0.0022, 0.5015, 0.5983], ["Ga", 0.1627, 0.8316, 0.6031], ["Ga", 0.9956, 0.0003, 0.6017], ["Ga", 0.1619, 0.3286, 0.6005], ["Ga", 0.332, 0.6696, 0.5965], ["Ga", 0.3302, 0.164, 0.6009], ["Ga", 0.4858, 0.4891, 0.5986], ["Ga", 0.6652, 0.8319, 0.5991], ["Ga", 0.5014, 0.0006, 0.5984], ["Ga", 0.6641, 0.3344, 0.5969], ["Ga", 0.8312, 0.6683, 0.597], ["Ga", 0.8311, 0.1679, 0.5972], ["N", 0.1664, 0.6716, 0.5848], ["N", 0.3313, 0.9969, 0.5877], ["N", 0.1634, 0.1641, 0.5865], ["N", 0.3242, 0.4969, 0.5854], ["N", 0.503, 0.8364, 0.5846], ["N", 0.4941, 0.3278, 0.5846], ["N", 0.6576, 0.6611, 0.5862], ["N", 0.8301, 0.9991, 0.5856], ["N", 0.6647, 0.1663, 0.5844], ["N", 0.8333, 0.5006, 0.5847], ["N", 0.0005, 0.8382, 0.5861], ["N", 0.0001, 0.3332, 0.5854], ["Ga", 0.1664, 0.6683, 0.5438], ["Ga", 0.3322, 0.9991, 0.5449], ["Ga", 0.166, 0.1661, 0.5447], ["Ga", 0.3315, 0.4989, 0.5438], ["Ga", 0.5011, 0.8343, 0.5433], ["Ga", 0.4986, 0.332, 0.5435], ["Ga", 0.665, 0.6658, 0.544], ["Ga", 0.8335, 0.9996, 0.544], ["Ga", 0.6663, 0.1663, 0.5431], ["Ga", 0.8338, 0.5001, 0.5434], ["Ga", 0.0016, 0.8353, 0.5445], ["Ga", 0.0011, 0.3339, 0.5438], ["N", 0.0, 0.5, 0.5301], ["N", 0.1667, 0.8333, 0.5301], ["N", 0.0, 0.0, 0.5301], ["N", 0.1667, 0.3333, 0.5301], ["N", 0.3333, 0.6667, 0.5301], ["N", 0.3333, 0.1667, 0.5301], ["N", 0.5, 0.5, 0.5301], ["N", 0.6667, 0.8333, 0.5301], ["N", 0.5, 0.0, 0.5301], ["N", 0.6667, 0.3333, 0.5301], ["N", 0.8333, 0.6667, 0.5301], ["N", 0.8333, 0.1667, 0.5301], ["Ga", 0.0, 0.5, 0.4883], ["Ga", 0.1667, 0.8333, 0.4883], ["Ga", 0.0, 0.0, 0.4883], ["Ga", 0.1667, 0.3333, 0.4883], ["Ga", 0.3333, 0.6667, 0.4883], ["Ga", 0.3333, 0.1667, 0.4883], ["Ga", 0.5, 0.5, 0.4883], ["Ga", 0.6667, 0.8333, 0.4883], ["Ga", 0.5, 0.0, 0.4883], ["Ga", 0.6667, 0.3333, 0.4883], ["Ga", 0.8333, 0.6667, 0.4883], ["Ga", 0.8333, 0.1667, 0.4883], ["N", 0.1667, 0.6667, 0.4747], ["N", 0.3333, 1.0, 0.4747], ["N", 0.1667, 0.1667, 0.4747], ["N", 0.3333, 0.5, 0.4747], ["N", 0.5, 0.8333, 0.4747], ["N", 0.5, 0.3333, 0.4747], ["N", 0.6667, 0.6667, 0.4747], ["N", 0.8333, 1.0, 0.4747], ["N", 0.6667, 0.1667, 0.4747], ["N", 0.8333, 0.5, 0.4747], ["N", 0.0, 0.8333, 0.4747], ["N", 1.0, 0.3333, 0.4747], ["Ga", 0.1667, 0.6667, 0.4329], ["Ga", 0.3333, 1.0, 0.4329], ["Ga", 0.1667, 0.1667, 0.4329], ["Ga", 0.3333, 0.5, 0.4329], ["Ga", 0.5, 0.8333, 0.4329], ["Ga", 0.5, 0.3333, 0.4329], ["Ga", 0.6667, 0.6667, 0.4329], ["Ga", 0.8333, 1.0, 0.4329], ["Ga", 0.6667, 0.1667, 0.4329], ["Ga", 0.8333, 0.5, 0.4329], ["Ga", 0.0, 0.8333, 0.4329], ["Ga", 1.0, 0.3333, 0.4329], ["N", 0.0, 0.5, 0.4192], ["N", 0.1667, 0.8333, 0.4192], ["N", 0.0, 0.0, 0.4192], ["N", 0.1667, 0.3333, 0.4192], ["N", 0.3333, 0.6667, 0.4192], ["N", 0.3333, 0.1667, 0.4192], ["N", 0.5, 0.5, 0.4192], ["N", 0.6667, 0.8333, 0.4192], ["N", 0.5, 0.0, 0.4192], ["N", 0.6667, 0.3333, 0.4192], ["N", 0.8333, 0.6667, 0.4192], ["N", 0.8333, 0.1667, 0.4192], ["Ga", 0.0, 0.5, 0.3774], ["Ga", 0.1667, 0.8333, 0.3774], ["Ga", 0.0, 0.0, 0.3774], ["Ga", 0.1667, 0.3333, 0.3774], ["Ga", 0.3333, 0.6667, 0.3774], ["Ga", 0.3333, 0.1667, 0.3774], ["Ga", 0.5, 0.5, 0.3774], ["Ga", 0.6667, 0.8333, 0.3774], ["Ga", 0.5, 0.0, 0.3774], ["Ga", 0.6667, 0.3333, 0.3774], ["Ga", 0.8333, 0.6667, 0.3774], ["Ga", 0.8333, 0.1667, 0.3774], ["N", 0.1667, 0.6667, 0.3637], ["N", 0.3333, 1.0, 0.3637], ["N", 0.1667, 0.1667, 0.3637], ["N", 0.3333, 0.5, 0.3637], ["N", 0.5, 0.8333, 0.3637], ["N", 0.5, 0.3333, 0.3637], ["N", 0.6667, 0.6667, 0.3637], ["N", 0.8333, 1.0, 0.3637], ["N", 0.6667, 0.1667, 0.3637], ["N", 0.8333, 0.5, 0.3637], ["N", 0.0, 0.8333, 0.3637], ["N", 1.0, 0.3333, 0.3637], ["H", 0.3333, 1.0, 0.3419], ["H", 0.1667, 0.1667, 0.3419], ["H", 0.3333, 0.5, 0.3419], ["H", 0.5, 0.8333, 0.3419], ["H", 0.6667, 0.6667, 0.3419], ["H", 0.6667, 0.1667, 0.3419], ["H", 0.8333, 0.5, 0.3419], ["H", 0.0, 0.8333, 0.3419], ["H", 1.0, 0.3333, 0.3419], ["Ga", 0.0008, 0.496, 0.9993], ["Ga", 0.1716, 0.8413, 0.9992], ["Ga", 0.001, 0.9979, 0.9976], ["Ga", 0.1666, 0.3312, 0.0031], ["Ga", 0.3391, 0.6704, 0.004], ["Ga", 0.3341, 0.1662, 0.0017], ["Ga", 0.4998, 0.5006, 0.0015], ["Ga", 0.676, 0.8341, 0.0004], ["Ga", 0.508, 0.0008, 0.9989], ["Ga", 0.6649, 0.3333, 0.9998], ["Ga", 0.836, 0.6668, 0.9986], ["Ga", 0.8407, 0.1703, 0.9997], ["N", 0.1677, 0.6697, 0.0124], ["N", 0.3416, 0.0022, 0.0135], ["N", 0.1648, 0.1625, 0.0138], ["N", 0.3341, 0.4996, 0.0155], ["N", 0.509, 0.8367, 0.0147], ["N", 0.4997, 0.3343, 0.0145], ["N", 0.6684, 0.6646, 0.0137], ["N", 0.8394, 0.0025, 0.0131], ["N", 0.6716, 0.1692, 0.0129], ["N", 0.8349, 0.4992, 0.0126], ["N", 0.0026, 0.8347, 0.0135], ["N", 0.0029, 0.3353, 0.0153], ["Ga", 0.1656, 0.6671, 0.055], ["Ga", 0.3348, 0.9998, 0.0552], ["Ga", 0.1654, 0.1649, 0.0555], ["Ga", 0.3337, 0.4996, 0.0565], ["Ga", 0.5024, 0.8351, 0.0559], ["Ga", 0.5002, 0.3335, 0.0558], ["Ga", 0.6673, 0.6666, 0.0554], ["Ga", 0.8349, 0.0008, 0.055], ["Ga", 0.6673, 0.1669, 0.0548], ["Ga", 0.8335, 0.5002, 0.0547], ["Ga", 0.0002, 0.8338, 0.0549], ["Ga", 0.9997, 0.3337, 0.0561], ["N", 0.0, 0.5, 0.0691], ["N", 0.1667, 0.8333, 0.0691], ["N", 0.0, 0.0, 0.0691], ["N", 0.1667, 0.3333, 0.0691], ["N", 0.3333, 0.6667, 0.0691], ["N", 0.3333, 0.1667, 0.0691], ["N", 0.5, 0.5, 0.0691], ["N", 0.6667, 0.8333, 0.0691], ["N", 0.5, 0.0, 0.0691], ["N", 0.6667, 0.3333, 0.0691], ["N", 0.8333, 0.6667, 0.0691], ["N", 0.8333, 0.1667, 0.0691], ["Ga", 0.0, 0.5, 0.1109], ["Ga", 0.1667, 0.8333, 0.1109], ["Ga", 0.0, 0.0, 0.1109], ["Ga", 0.1667, 0.3333, 0.1109], ["Ga", 0.3333, 0.6667, 0.1109], ["Ga", 0.3333, 0.1667, 0.1109], ["Ga", 0.5, 0.5, 0.1109], ["Ga", 0.6667, 0.8333, 0.1109], ["Ga", 0.5, 0.0, 0.1109], ["Ga", 0.6667, 0.3333, 0.1109], ["Ga", 0.8333, 0.6667, 0.1109], ["Ga", 0.8333, 0.1667, 0.1109], ["N", 0.1667, 0.6667, 0.1246], ["N", 0.3333, 1.0, 0.1246], ["N", 0.1667, 0.1667, 0.1246], ["N", 0.3333, 0.5, 0.1246], ["N", 0.5, 0.8333, 0.1246], ["N", 0.5, 0.3333, 0.1246], ["N", 0.6667, 0.6667, 0.1246], ["N", 0.8333, 1.0, 0.1246], ["N", 0.6667, 0.1667, 0.1246], ["N", 0.8333, 0.5, 0.1246], ["N", 0.0, 0.8333, 0.1246], ["N", 1.0, 0.3333, 0.1246], ["Ga", 0.1667, 0.6667, 0.1664], ["Ga", 0.3333, 1.0, 0.1664], ["Ga", 0.1667, 0.1667, 0.1664], ["Ga", 0.3333, 0.5, 0.1664], ["Ga", 0.5, 0.8333, 0.1664], ["Ga", 0.5, 0.3333, 0.1664], ["Ga", 0.6667, 0.6667, 0.1664], ["Ga", 0.8333, 1.0, 0.1664], ["Ga", 0.6667, 0.1667, 0.1664], ["Ga", 0.8333, 0.5, 0.1664], ["Ga", 0.0, 0.8333, 0.1664], ["Ga", 1.0, 0.3333, 0.1664], ["N", 0.0, 0.5, 0.1801], ["N", 0.1667, 0.8333, 0.1801], ["N", 0.0, 0.0, 0.1801], ["N", 0.1667, 0.3333, 0.1801], ["N", 0.3333, 0.6667, 0.1801], ["N", 0.3333, 0.1667, 0.1801], ["N", 0.5, 0.5, 0.1801], ["N", 0.6667, 0.8333, 0.1801], ["N", 0.5, 0.0, 0.1801], ["N", 0.6667, 0.3333, 0.1801], ["N", 0.8333, 0.6667, 0.1801], ["N", 0.8333, 0.1667, 0.1801], ["Ga", 0.0, 0.5, 0.2219], ["Ga", 0.1667, 0.8333, 0.2219], ["Ga", 0.0, 0.0, 0.2219], ["Ga", 0.1667, 0.3333, 0.2219], ["Ga", 0.3333, 0.6667, 0.2219], ["Ga", 0.3333, 0.1667, 0.2219], ["Ga", 0.5, 0.5, 0.2219], ["Ga", 0.6667, 0.8333, 0.2219], ["Ga", 0.5, 0.0, 0.2219], ["Ga", 0.6667, 0.3333, 0.2219], ["Ga", 0.8333, 0.6667, 0.2219], ["Ga", 0.8333, 0.1667, 0.2219], ["N", 0.1667, 0.6667, 0.2356], ["N", 0.3333, 1.0, 0.2356], ["N", 0.1667, 0.1667, 0.2356], ["N", 0.3333, 0.5, 0.2356], ["N", 0.5, 0.8333, 0.2356], ["N", 0.5, 0.3333, 0.2356], ["N", 0.6667, 0.6667, 0.2356], ["N", 0.8333, 1.0, 0.2356], ["N", 0.6667, 0.1667, 0.2356], ["N", 0.8333, 0.5, 0.2356], ["N", 0.0, 0.8333, 0.2356], ["N", 1.0, 0.3333, 0.2356], ["H", 0.3333, 1.0, 0.2574], ["H", 0.1667, 0.1667, 0.2574], ["H", 0.3333, 0.5, 0.2574], ["H", 0.5, 0.8333, 0.2574], ["H", 0.6667, 0.6667, 0.2574], ["H", 0.6667, 0.1667, 0.2574], ["H", 0.8333, 0.5, 0.2574], ["H", 0.0, 0.8333, 0.2574], ["H", 1.0, 0.3333, 0.2574], ["O", 0.8764, 0.2039, 0.7342], ["O", 0.4061, 0.0216, 0.6951], ["O", 0.4097, 0.9435, 0.8276], ["O", 0.2088, 0.0432, 0.849], ["Al", 0.0306, 0.9234, 0.8362], ["Al", 0.3269, 0.6484, 0.8971], ["Al", 0.8486, 0.8216, 0.9395], ["O", 0.7869, 0.4144, 0.7706], ["La", 0.2193, 0.5581, 0.6712], ["Al", 0.9638, 0.1824, 0.6576], ["Al", 0.2918, 0.9996, 0.8207], ["O", 0.1407, 0.2997, 0.6414], ["Al", 0.3003, 0.305, 0.6596], ["Al", 0.7412, 0.4076, 0.8058], ["Al", 0.9141, 0.5494, 0.7505], ["O", 0.0092, 0.7725, 0.858], ["O", 0.2325, 0.5104, 0.921], ["Al", 0.7062, 0.8447, 0.8322], ["O", 0.2491, 0.7498, 0.8908], ["O", 0.0682, 0.6363, 0.7725], ["Al", 0.2741, 0.1614, 0.8786], ["O", 0.8786, 0.5438, 0.6778], ["O", 0.6573, 0.8311, 0.6403], ["Al", 0.2235, 0.6544, 0.7543], ["Al", 0.1165, 0.6976, 0.8655], ["Al", 0.4532, 0.9005, 0.7148], ["La", 0.385, 0.7146, 0.8222], ["O", 0.3717, 0.1581, 0.8002], ["O", 0.9614, 0.2857, 0.9093], ["O", 0.5386, 0.9807, 0.9606], ["La", 0.4162, 0.5088, 0.7318], ["O", 0.0044, 0.4797, 0.9596], ["O", 0.1569, 0.6735, 0.8307], ["Al", 0.7504, 0.6718, 0.7222], ["O", 0.7043, 0.3188, 0.8794], ["O", 0.4427, 0.7887, 0.6867], ["La", 0.7133, 0.1989, 0.9299], ["O", 0.3321, 0.3889, 0.8242], ["O", 0.1848, 0.876, 0.9601], ["O", 0.6302, 0.9801, 0.7271], ["Al", 0.3083, 0.0871, 0.6746], ["Al", 0.0322, 0.345, 0.9435], ["O", 0.2097, 0.0785, 0.7474], ["O", 0.2942, 0.5821, 0.7786], ["Al", 0.0148, 0.2619, 0.8754], ["Al", 0.8081, 0.0405, 0.7182], ["O", 0.864, 0.6866, 0.7964], ["Al", 0.3257, 0.5037, 0.9503], ["O", 0.1916, 0.539, 0.7246], ["O", 0.8772, 0.2018, 0.9614], ["O", 0.487, 0.3421, 0.912], ["O", 0.9524, 0.0119, 0.64], ["O", 0.7237, 0.9877, 0.8113], ["Al", 0.5057, 0.8384, 0.6522], ["O", 0.605, 0.6991, 0.8119], ["O", 0.0281, 0.5318, 0.6367], ["O", 0.3602, 0.5824, 0.8662], ["O", 0.134, 0.8131, 0.6425], ["O", 0.6176, 0.5038, 0.7126], ["Al", 0.9779, 0.6534, 0.6497], ["Al", 0.3772, 0.1919, 0.7621], ["Al", 0.638, 0.8625, 0.8939], ["O", 0.6899, 0.8322, 0.9602], ["La", 0.6387, 0.5034, 0.6648], ["O", 0.6528, 0.024, 0.901], ["O", 0.3309, 0.4409, 0.6847], ["O", 0.6201, 0.3149, 0.9613], ["O", 0.6927, 0.2437, 0.6873], ["O", 0.187, 0.2605, 0.8789], ["O", 0.1798, 0.1301, 0.6873], ["O", 0.8735, 0.1334, 0.8559], ["O", 0.9414, 0.0016, 0.7299], ["Al", 0.4436, 0.3217, 0.8199], ["O", 0.322, 0.1718, 0.962], ["O", 0.9074, 0.6897, 0.7347], ["Al", 0.4743, 0.3227, 0.948], ["O", 0.4476, 0.2636, 0.6836], ["O", 0.516, 0.1909, 0.7434], ["O", 0.3637, 0.7014, 0.6347], ["O", 0.0965, 0.3804, 0.8466], ["O", 0.1214, 0.8726, 0.8073], ["Al", 0.1808, 0.0218, 0.9435], ["La", 0.6273, 0.0888, 0.8517], ["Al", 0.8666, 0.3925, 0.691], ["O", 0.4883, 0.7553, 0.915], ["Al", 0.8563, 0.7555, 0.881], ["O", 0.174, 0.3551, 0.9639], ["O", 0.2982, 0.1481, 0.6399], ["O", 0.9594, 0.7951, 0.913], ["Al", 0.1218, 0.1289, 0.7224], ["O", 0.8804, 0.5057, 0.8291], ["O", 0.6536, 0.3147, 0.6356], ["Al", 0.8397, 0.4833, 0.8658], ["O", 0.8305, 0.1934, 0.637], ["O", 0.7584, 0.8152, 0.9052], ["O", 0.9351, 0.4489, 0.7247], ["La", 0.0587, 0.676, 0.9308], ["O", 0.3827, 0.6721, 0.9656], ["O", 0.8355, 0.0443, 0.6812], ["Al", 0.9, 0.1135, 0.8194], ["O", 0.4479, 0.2812, 0.8578], ["Al", 0.6806, 0.6258, 0.7908], ["Al", 0.0356, 0.3566, 0.7233], ["La", 0.1658, 0.336, 0.7881], ["O", 0.8388, 0.6743, 0.6359], ["O", 0.2357, 0.063, 0.909], ["O", 0.1483, 0.2917, 0.7341], ["La", 0.7103, 0.1577, 0.7698], ["O", 0.844, 0.6821, 0.9602], ["O", 0.0086, 0.0411, 0.8111], ["O", 0.0062, 0.9826, 0.9571], ["O", 0.992, 0.3316, 0.684], ["O", 0.6615, 0.2323, 0.814], ["Al", 0.2602, 0.4094, 0.8557], ["O", 0.9337, 0.2387, 0.7934], ["O", 0.7649, 0.7617, 0.6894], ["La", 0.9931, 0.8868, 0.7664], ["O", 0.5407, 0.0086, 0.6395], ["O", 0.4387, 0.4352, 0.6358], ["O", 0.3405, 0.8202, 0.743], ["Al", 0.529, 0.8235, 0.9499], ["O", 0.9887, 0.5545, 0.8858], ["O", 0.4598, 0.4679, 0.9615], ["O", 0.7337, 0.5627, 0.8754], ["O", 0.8519, 0.8578, 0.8502], ["O", 0.5907, 0.8437, 0.858], ["O", 0.6735, 0.6816, 0.7553], ["Al", 0.5869, 0.3883, 0.8821], ["Al", 0.8112, 0.8895, 0.6629], ["Al", 0.5307, 0.2013, 0.7063], ["O", 0.6083, 0.4528, 0.8072], ["Al", 0.6731, 0.1816, 0.6504], ["Al", 0.0185, 0.67, 0.8095], ["O", 0.3863, 0.3536, 0.7656]]}, "definitions": "The barrier for holes is the channel's valence edge less the insulator's, and that for electrons is the insulator's conduction edge less the channel's. By our own rule, the glass's valence edge passes over one filled level for every 20 anions, which in oxides usually puts it 0.2 to 0.7 eV under the highest, and with nitrogen can put it further. Its conduction edge passes over up to as many empty levels that are spread over fewer than ten atoms.", "run_times": ["r²SCAN and HSE06 on the channel's crystal (4 atoms): 11 s on 16 vCPUs (Intel Xeon).", "melt, quench and vibrations of the glass with PET-MAD, 6 runs (115 atoms): 1,783 to 2,730 s each on 4 vCPUs (AMD EPYC).", "r²SCAN relaxation of the glass in the DFT code, 6 runs (115 atoms): 101 to 402 s each on 16 vCPUs (AMD EPYC, Intel Xeon).", "levels of the glass in the DFT code, once with HSE06 and twice with dielectric-dependent PBE0, 6 runs (115 atoms): 206 to 384 s each on 16 vCPUs (AMD EPYC, Intel Xeon).", "melt and quench of the insulator on the channel with PET-MAD, 10 runs (302 atoms): 1,534 to 2,166 s each on 16 vCPUs (AMD EPYC, Intel Xeon).", "r²SCAN relaxation of the stack in the DFT code, 10 runs (392 atoms): 335 to 728 s each on 16 vCPUs (AMD EPYC, Intel Xeon)."]}